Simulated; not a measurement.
{"formula": "Y2ZrRh2", "space_group": "Immm", "property": "orbital make-up of the electronic states", "method": {"name": "r²SCAN, with Löwdin's projections of the states", "program": "our DFT code", "known_error": "In our tests on 61 crystals, our DFT code and VASP agreed within 0.05 eV on a centre and 1 point on a share nine times in ten, but another choice of orbitals often changes a share by 10 to 60% of itself, and typically moves a centre by 0.1 eV, or by 0.3 for an early metal's d and 0.7 for a metal's p."}, "notes": ["Our DFT code projects the states on free atoms' orbitals, made orthogonal by Löwdin's method, and our own script averages over energy, so counts and shares are approximate.", "A shell's centre is the mean energy of the middle 80% of its filled states, over all its element's atoms, and its marks are the means around their 10% and 90% points. Its count includes its share of the bonds, so a formally empty shell has one too.", "Energies are from the Fermi level, and states are counted down to −12 eV, or −17 for Y 4d and Zr 4d. A shell may have gaps between its marks, so its centre is a mean and needn't be a level. Weight in a distant band can pull a mark far out, and the centre too.", "Densities of states are of both spins, and are converged to about 5%, except beside narrow peaks and in dips. Those at the Fermi level are averaged over about 0.1 eV, so beside a steep edge they take in its tail.", "The rest of the states lies in shells that aren't named, such as most elements' outer s, or in no orbital, as between the atoms. Most metals' empty p shells aren't projected on, so their neighbours' counts and shares take in part of that weight.", "The d shell of Y is wide enough to take in part of the neighbours' states, so its weight in the filled states and at the Fermi level can be too high."], "values": {"filled_shells": {"Y 4d": {"electrons_per_atom": 1.9, "centre_eV": -1.98, "lower_mark_eV": -3.7, "upper_mark_eV": -0.2}, "Zr 4d": {"electrons_per_atom": 3.0, "centre_eV": -2.15, "lower_mark_eV": -4.0, "upper_mark_eV": -0.2}, "Rh 4d": {"electrons_per_atom": 8.4, "centre_eV": -2.79, "lower_mark_eV": -3.8, "upper_mark_eV": -1.6}}, "states_at_the_fermi_level_per_eV_per_atom": 0.87, "mean_states_per_eV_per_atom_in_ranges_from_the_fermi_level": {"−1.5 to 0 eV": 0.63, "−0.3 to 0 eV": 0.92, "0 to 0.3 eV": 0.74, "0 to 1.5 eV": 0.97}, "shares_at_the_fermi_level_percent": {"Y 4d": 35, "Zr 4d": 32, "Rh 4d": 19, "the rest": 14}, "states_at_the_fermi_level_per_eV_per_atom_of_its_element": {"Y 4d": 0.77, "Zr 4d": 1.39, "Rh 4d": 0.4}}, "structure": {"cell": {"a": 3.953, "b": 6.109, "c": 9.172}, "sites": [["Y", "4i", 0, 0, 0.3016], ["Zr", "2b", 0, 0.5, 0.5], ["Rh", "4g", 0, 0.2787, 0]], "relaxed_in": "r²SCAN", "starting_structure": "a calculated one from the Alexandria database"}, "ground_state": {"method": "r²SCAN", "program": "our DFT code", "energy_above_hull_meV_per_atom": 37, "magnetic_order": "none"}, "notes_on_the_results": {"notes": ["Within 1.5 eV of the Fermi level the density of states, per eV and atom and averaged over about 0.1 eV, is highest (1.21) at +1.05 eV. Within 1.5 eV of the Fermi level it is lowest (0.41) at −1.15 eV."]}, "run_times": {"this_property": ["Our DFT code, r²SCAN single point with density of states (5 atoms, 11×11×11 k-mesh, 20×20×20 k-mesh for the density of states): 30 s on 16 vCPUs (AMD EPYC)."]}}